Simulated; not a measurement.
{"formula": "Ag8Te", "space_group": "I4/mmm", "property": "Bader charges", "method": {"name": "r²SCAN, with Bader's analysis of the density", "program": "our DFT code", "known_error": "In our tests on over 100 crystals, our DFT code's and VASP's mean charges of an element differed by 0.01 e in the median, and by about 0.3 e at most, in perchlorates, where our DFT code's match a calculation with all the electrons."}, "notes": ["A Bader charge is not an oxidation state: in a salt it's usually smaller, and in an alloy it also counts how the atoms share the space.", "Our own script averages the atoms' charges, and gives any maximum of the density on a bond between two like atoms of a non-metal or metalloid to those atoms.", "Electrons between the atoms, as in an electride, count as an atom's unless the density has a maximum there.", "The values leave out spin–orbit coupling."], "structure": {"cell": {"a": 8.997, "c": 4.128}, "sites": [["Ag", "8h", 0.3264, 0.3264, 0], ["Ag", "8i", 0.3399, 0, 0], ["Te", "2a", 0, 0, 0]], "relaxed_in": "r²SCAN", "starting_structure": "a calculated one from the Alexandria database"}, "values": {"mean_charges_e": {"Ag": 0.03, "Te": -0.28}, "mean_basin_volumes_Å3": {"Ag": 17.8, "Te": 24.8}}, "ground_state": {"method": "r²SCAN", "program": "our DFT code", "energy_above_hull_meV_per_atom": 58, "magnetic_order": "none"}, "run_times": {"this_property": ["Our DFT code, r²SCAN single point with Bader charges (9 atoms, 648 k-points): 21 s on 4 vCPUs (AMD EPYC)."]}}